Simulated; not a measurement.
{"formula": "MnWO3F2", "space_group": "Cmcm", "property": "infrared spectrum", "method": {"name": "r²SCAN+U (U = 1.7 eV on Mn and 3 eV on W), from the harmonic vibrations at Γ and the Born charges, with those charges from Berry phases, and with the electronic permittivity in HSE06", "program": "dft", "known_error": "In our tests of r²SCAN on 200 measured infrared and Raman lines of 41 crystals, half of the frequencies were within 1.6% and nine in ten within 7%, soft ones worst, but no intensity was compared with a measurement; none of those tests was on a magnet."}, "notes": ["In our tests HSE06's electronic permittivity was 5% below the measured one in MnO, and 7 to 25% below PBEsol+U's in four oxides.", "By symmetry, the optical modes are 6Ag + 4B1g + 2B2g + 6B3g, seen in Raman spectra alone; 7B1u + 7B2u + 4B3u, seen in infrared spectra alone; and 3Au, seen in neither.", "Only a few kinds of bond are examined in naming a mode's motion, so it may also stretch others.", "The magnetic order has less symmetry than the atoms, and the modes are averaged over its domains, so any splitting that it causes is left out.", "The lines are at their harmonic, transverse frequencies. Stability away from Γ wasn't calculated. Intensities are areas, averaged over directions and for a mole of the formula as it's written. A relative one has the largest as 100, and is null where symmetry forbids the line. Brackets give the direction of the field that is absorbed. Only the main shares of the kinetic energy are given.", "The values leave out spin–orbit coupling.", "The remaining notes are on the crystal's structure and ground state.", "In our tests on oxides of divalent Mn or Ni, the gap in r²SCAN with a U was mostly too narrow, by up to 1.8 eV.", "r²SCAN+U can choose the wrong magnetic order, or give one to a crystal that really has none."], "structure": {"cell": {"a": 3.668, "b": 10.369, "c": 9.787}, "sites": [["Mn", "4a", 0, 0, 0], ["W", "4c", 0, 0.2737, 0.25], ["O", "4c", 0, 0.8194, 0.25], ["O", "8f", 0, 0.1667, 0.112], ["F", "8f", 0, 0.4331, 0.111]], "relaxed_in": "r²SCAN+U (U = 1.7 eV on Mn and 3 eV on W)", "starting_structure": "a calculated one from the Open Quantum Materials Database"}, "values": {"infrared_active_lines": 18, "strongest_line_cm-1": 657, "its_intensity_km_per_mol": 2137, "total_intensity_km_per_mol": 5923, "highest_polar_longitudinal_frequency_cm-1": 1026, "lines": [{"frequency_cm-1": 54, "symmetry": "B3g", "relative_intensity": null, "raman_active": true, "kinetic_energy": "W 39%, O 39%, F 22%"}, {"frequency_cm-1": 60, "symmetry": "B1g", "relative_intensity": null, "raman_active": true, "kinetic_energy": "W 83%"}, {"frequency_cm-1": 86, "symmetry": "B1u (∥ c)", "relative_intensity": 0, "raman_active": false, "kinetic_energy": "O 57%, F 32%"}, {"frequency_cm-1": 97, "symmetry": "Au", "relative_intensity": null, "raman_active": false, "kinetic_energy": "Mn 94%"}, {"frequency_cm-1": 104, "symmetry": "B3u (∥ a)", "relative_intensity": 0, "raman_active": false, "kinetic_energy": "Mn 73%, W 23%"}, {"frequency_cm-1": 107, "symmetry": "Ag", "relative_intensity": null, "raman_active": true, "kinetic_energy": "W 66%, O 19%, F 15%"}, {"frequency_cm-1": 131, "symmetry": "B1u (∥ c)", "relative_intensity": 7, "raman_active": false, "kinetic_energy": "Mn 82%"}, {"frequency_cm-1": 140, "symmetry": "B3g", "relative_intensity": null, "raman_active": true, "kinetic_energy": "F 49%, W 36%, O 15%"}, {"frequency_cm-1": 155, "symmetry": "B2u (∥ b)", "relative_intensity": 4, "raman_active": false, "kinetic_energy": "Mn 81%, F 17%"}, {"frequency_cm-1": 184, "symmetry": "B1u (∥ c)", "relative_intensity": 11, "raman_active": false, "kinetic_energy": "F 63%, Mn 16%"}, {"frequency_cm-1": 214, "symmetry": "Ag", "relative_intensity": null, "raman_active": true, "kinetic_energy": "F 81%"}, {"frequency_cm-1": 216, "symmetry": "B3u (∥ a)", "relative_intensity": 54, "raman_active": false, "kinetic_energy": "O 38%, F 36%, W 18%"}, {"frequency_cm-1": 225, "symmetry": "B2u (∥ b)", "relative_intensity": 0, "raman_active": false, "kinetic_energy": "F 53%, Mn 18%, O 17%"}, {"frequency_cm-1": 228, "symmetry": "B1g", "relative_intensity": null, "raman_active": true, "kinetic_energy": "F 67%, O 20%"}, {"frequency_cm-1": 229, "symmetry": "B3g", "relative_intensity": null, "raman_active": true, "kinetic_energy": "O 70%, F 28%"}, {"frequency_cm-1": 236, "symmetry": "Au", "relative_intensity": null, "raman_active": false, "kinetic_energy": "O 96%"}, {"frequency_cm-1": 236, "symmetry": "B2g", "relative_intensity": null, "raman_active": true, "kinetic_energy": "O 76%, F 24%"}, {"frequency_cm-1": 262, "symmetry": "B1u (∥ c)", "relative_intensity": 4, "raman_active": false, "kinetic_energy": "O 54%, Mn 24%, F 21%"}, {"frequency_cm-1": 274, "symmetry": "B2g", "relative_intensity": null, "raman_active": true, "kinetic_energy": "F 76%, O 24%"}, {"frequency_cm-1": 276, "symmetry": "B2u (∥ b)", "relative_intensity": 12, "raman_active": false, "kinetic_energy": "Mn 67%, F 31%"}, {"frequency_cm-1": 278, "symmetry": "B1g", "relative_intensity": null, "raman_active": true, "kinetic_energy": "O 74%, F 24%"}, {"frequency_cm-1": 284, "symmetry": "Au", "relative_intensity": null, "raman_active": false, "kinetic_energy": "F 90%"}, {"frequency_cm-1": 300, "symmetry": "B1u (∥ c)", "relative_intensity": 1, "raman_active": false, "kinetic_energy": "Mn 48%, F 26%, W 19%"}, {"frequency_cm-1": 301, "symmetry": "B3u (∥ a)", "relative_intensity": 1, "raman_active": false, "kinetic_energy": "O 52%, F 45%"}, {"frequency_cm-1": 335, "symmetry": "B3g", "relative_intensity": null, "raman_active": true, "kinetic_energy": "O 72%"}, {"frequency_cm-1": 366, "symmetry": "B2u (∥ b)", "relative_intensity": 14, "raman_active": false, "kinetic_energy": "O 48%, F 30%, W 18%"}, {"frequency_cm-1": 372, "symmetry": "B2u (∥ b)", "relative_intensity": 3, "raman_active": false, "kinetic_energy": "O 55%, F 27%"}, {"frequency_cm-1": 372, "symmetry": "Ag", "relative_intensity": null, "raman_active": true, "kinetic_energy": "O 78%"}, {"frequency_cm-1": 389, "symmetry": "Ag", "relative_intensity": null, "raman_active": true, "kinetic_energy": "O 71%, F 16%"}, {"frequency_cm-1": 389, "symmetry": "B1u (∥ c)", "relative_intensity": 0, "raman_active": false, "kinetic_energy": "O 50%, F 44%"}, {"frequency_cm-1": 422, "symmetry": "B2u (∥ b)", "relative_intensity": 0, "raman_active": false, "kinetic_energy": "O 66%, F 29%"}, {"frequency_cm-1": 443, "symmetry": "B3g", "relative_intensity": null, "raman_active": true, "kinetic_energy": "F 86%"}, {"frequency_cm-1": 448, "symmetry": "Ag", "relative_intensity": null, "raman_active": true, "kinetic_energy": "F 73%, O 27%"}, {"frequency_cm-1": 657, "symmetry": "B3u (∥ a)", "relative_intensity": 100, "raman_active": false, "kinetic_energy": "O 94%", "motion": "stretches W–O"}, {"frequency_cm-1": 658, "symmetry": "B1g", "relative_intensity": null, "raman_active": true, "kinetic_energy": "O 94%", "motion": "stretches W–O"}, {"frequency_cm-1": 887, "symmetry": "B1u (∥ c)", "relative_intensity": 46, "raman_active": false, "kinetic_energy": "O 92%", "motion": "stretches W–O"}, {"frequency_cm-1": 963, "symmetry": "B3g", "relative_intensity": null, "raman_active": true, "kinetic_energy": "O 90%", "motion": "stretches W–O"}, {"frequency_cm-1": 968, "symmetry": "Ag", "relative_intensity": null, "raman_active": true, "kinetic_energy": "O 95%", "motion": "stretches W–O"}, {"frequency_cm-1": 986, "symmetry": "B2u (∥ b)", "relative_intensity": 18, "raman_active": false, "kinetic_energy": "O 94%", "motion": "stretches W–O"}]}, "ground_state": {"method": "r²SCAN+U", "program": "dft", "energy_above_hull_meV_per_atom": 0, "magnetic_order": "antiferromagnetic"}, "notes_on_the_results": {"notes": ["The Born charges, as means over directions and each element's atoms, are 2.69 for Mn, 6.29 for W, −2.02 for O and −1.46 for F. A line's dipole needn't follow from the mean Born charges, since their principal values run from 4.67 to 8.63 for W, from −6.40 to −0.76 for O and from −2.25 to −0.72 for F.", "The remaining notes are on the crystal's structure and ground state.", "The crystal's relaxation began in space group P2_1/m with 14 atoms in the primitive cell, and ended within 0.03 Å of the higher symmetry of space group Cmcm."]}, "run_times": {"this_property": ["r²SCAN+U finite-difference Γ-point phonons with their ground state (28 atoms, 40 k-points, spin-polarised): 21 min on 16 vCPUs (Intel Xeon).", "r²SCAN+U single point with Berry-phase polarisation, 24 runs (28 atoms, 72 k-points, spin-polarised): 34 s to 2.1 min each on 16 vCPUs, summing to 25 min.", "HSE06 single point (28 atoms, 12 k-points, spin-polarised): 35 s on 16 vCPUs (AMD EPYC).", "HSE06 DFPT permittivity and Born charges with their ground state (28 atoms, 12 k-points, further k-points of its own for the field's response, spin-polarised): 14 min on 32 vCPUs (Intel Xeon).", "Together these used 20 vCPU-hours."]}}